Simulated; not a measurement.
{"film": "amorphous SnO₂", "defect": "an oxygen vacancy", "series": "Oxygen vacancies in amorphous SnO₂, from site to site", "method": "Plane-wave PAW DFT in our DFT code, at the one k-point (¼, ¼, ¼) and at the film's own fixed lattice. r²SCAN found the structures, with the middle of a smooth cutoff at 330 eV in the searches and then at 540 eV. HSE06, DD-PBE0 and HISS are single points at those structures, at 510 eV. DD-PBE0 has 1/ε∞ = 0.259 of exact exchange, by the film's calculated ε∞, and HISS is a double range-separated hybrid. An even number of electrons was relaxed without spin, and then tested for a lower magnetic state in r²SCAN, but in the hybrids only at saddles with a narrow gap. \"HSE06, relaxed\" is no single point, but has each structure converged again in HSE06. At each charge DFT relaxed starting structures about the site, and for a full shell that stayed there a learned potential proposed more. The lowest form at the site was taken, which needn't be the lowest in the cell. Where hops were searched, it then settled, step by step, into any lower minimum that it reaches with its electrons kept, either over less than 0.2 eV or, if that minimum is no hop away, by a way no higher than its lowest hop. Values are for the settled form unless they say otherwise. A vacancy lies at that O site of the perfect film which is left over when all O are matched to those by the least movement, so it can move while trapped electrons stay on some of the same metals. An ionised one often settles at another site, and its main level then includes that move. Annealing, which wasn't done, would let an ionised one find lower sites and the glass close up further about it, and so raise its levels. Where no other start held two electrons, some moved metals or an O by 1 to 3 Å to make room for them, and how fast such a form arises is unknown. A formation energy has the Fermi level at the conduction edge, counts O from ½O₂ and H from ½H₂ at rest, and has Kumagai and Oba's correction for a charge's images. A level (q/q′) is the Fermi level at which those charges tie. Levels are counted from the same method's conduction edge in the perfect cell, with its atoms at rest, so a negative one is in the gap and a positive one in the band. That edge is at Γ, from a 2×2×2 mesh. Electrons that spread over more than a quarter of the atoms are the band's, and give no value. Atoms' shares and charges, lengths and harmonic wavenumbers are r²SCAN's. A free energy adds the ideal gas and three modes for each atom that comes or goes, and no other change in the film's vibrations or edges. To see whether the glass itself had relaxed, each full shell's form was undone, with any missing O put back in the best of up to 25 holes. A form one hop away wasn't, and may include such a gain. It's the end of one of the lowest few hops, and others may end lower. A metal counts as bonded to O and to H within 2.6 and 2.35 Å for Sn. A bond to O is broken or made if it passes that by 0.15 Å on both sides. Coordinates are in Å from the O, the vacant site, the H or the middle of two H.", "film's_making": "The film is modelled by 6 cubic and periodic cells of 156 atoms, with no surface and no hydrogen of their own. They're fully oxidised (Sn at +4), so no cation dopes them, and they have no carriers. A learned potential cooled each from a melt, at 30 K/ps from 1,900 to 700 K, at no pressure. r²SCAN relaxed the cells to zero pressure, though a cube keeps a shear stress, mostly of 1 to 2 GPa, and aged them: it put a vacancy (neutral, and +2) or a proton at each O, or a hydride beside each metal atom, relaxed, undid that and relaxed again, and kept forms that were over 0.04 eV lower with no O–O or metal–metal bond. A wider search can still find lower ones. A sputtered or ALD film isn't made so, and its structure may differ.", "known_errors": "A random sample of defects was repeated, across some tens of amorphous oxides of In or Sn with various other cations. At the same structures, 34 r²SCAN levels differed in VASP by 0.03 eV, and 70 formation energies by 0.05 (root mean squares; 2 and 4% of the gap). From each method's conduction edge, 136 levels lay on average 0.53 eV higher in r²SCAN than in the RPA with G₀W₀'s edge, and 0.38 higher in HSE06 (20 and 14% of G₀W₀'s gap). DD-PBE0's and HISS's differed from the RPA's by 2 and 4% of it (root mean squares), though their gaps are 19 and 23% wider. None of those was a one-electron level, or that of a hydroxyl's own search. The following tests are of the same methods in amorphous In–Ga–Zn oxides, and not in this film. At 34 sites r²SCAN's search was repeated with twice the effort and another seed. Of their 60 forms, 49 kept their energy within 0.05 eV. Seven came out lower, by up to 0.4 eV (about 30% of r²SCAN's gap), and four higher, by up to 0.75. Forms in five compositions were relaxed again in cells eight times as large, in r²SCAN at the lower cutoff and with no new search. Some bare vacancies then gave their electrons to the band, and fell by 0.4 to 1.5 eV (30% of r²SCAN's gap or more), so the small cell can hold forms that a film wouldn't. They were all three neutral ones whose filled level lay within 0.3 eV of the conduction edge, three of 13 from there to 0.7, and seven of nine at +1 within 0.6, but none of 13 deeper forms. With electrons kept at the defect, 39 levels moved by 0.05 eV (root mean square; 4% of that gap), and 81 formation energies by 0.06, but 20 others, in which more than five atoms move over 0.5 Å, by 0.18 (15%). Where the ionised vacancy barely stays at its site, how far it settles depends on the search. ", "lab_check": "Nothing that this method gives for defects in this film has been checked against measurements. Against six measured amorphous oxides with Sn or Mg, HSE06's gaps were on average 31% too narrow, and HISS's and DD-PBE0's 12 and 15% off (root mean squares). What follows is of the same method in oxides of In, Ga and Zn alone. We found no measured thermodynamic level or formation energy of this defect in an amorphous film, so those and their trends with composition are unchecked. In crystalline ZnO, each method makes the vacancy deep, with no stable +1 charge, as is observed. Its filled level's depth there was 32% (1.0 eV) less than its absorption peak's energy in HSE06, which misses our bar of 0.8 eV, and 9 to 11% less in DD-PBE0 and HISS. With no bar set, 53 neutral vacancies' filled levels in amorphous InGaZnO₄ were compared with the mean optical depths of states in two sorts of transistor, which were put down to vacancies only by comparison with DFT. On average HSE06's were 17 and 31% too shallow, DD-PBE0's 36 and 13% too deep, and HISS's within 15%. HSE06's gap of amorphous InGaZnO₄ is 21% under measured ones, and DD-PBE0's and HISS's are 8 to 9% over.", "cell": {"atoms": "Sn52 O104", "side_Å": 12.68, "film's_density_g/cm³": 6.41}, "site": "cell 1, site 63 (Sn4), an O that was chosen at random, apart from its cell's others", "that_O_in_the_perfect_film": {"its_metals_(and_how_many_O_each_has)": "Sn at 2.00 Å (6 O), Sn at 2.08 Å (6 O), Sn at 2.10 Å (6 O), Sn at 2.51 Å (7 O)", "Bader_charge_e": -1.28, "electron's_potential_energy_over_the_mean_at_O_eV": -0.29, "atoms_within_3.5_Å_xyz": "O 0.00 0.00 0.00; Sn -1.57 1.24 0.00; Sn -0.06 -1.87 0.90; Sn 1.64 0.94 0.91; O 1.27 -1.87 -0.86; O 1.93 1.07 -1.19; Sn 1.01 -0.43 -2.25; O 0.70 -0.47 2.43; O -1.06 -0.17 -2.35; O 0.11 2.36 1.06; O -1.93 0.15 1.93; O -1.75 -2.27 0.07; O -1.25 2.35 -1.65; O 3.06 -0.35 1.07; O -3.25 0.17 -0.39"}, "cell's_gap_eV": {"r²SCAN": 0.97, "HSE06": 1.98, "DD-PBE0": 2.77, "HISS": 2.97, "HSE06, relaxed": 2.14}, "calculated_static_permittivity_in_the_correction": 13.4, "charges": [{"charge": "+2", "starting_structures": "25, of which 2 went to another place or bonding", "has_settled_at_another_O_site": {"its_metals_(and_how_many_O_each_has)": "Sn at 2.09 Å (7 O), Sn at 2.09 Å (7 O), Sn at 2.17 Å (6 O)", "Bader_charge_e": -1.27, "electron's_potential_energy_over_the_mean_at_O_eV": 0.27}, "from_the_chosen_site_Å": 2.58, "film's_change": {"furthest_move": "O by 2.19 Å", "move_over_0.5_Å": "2 O", "bonds_broken": "3 Sn–O", "bonds_made": "3 Sn–O"}, "atoms_within_3.5_Å_xyz": "O -0.88 -0.02 -1.57; O 0.97 0.17 1.96; Sn -0.18 1.79 -1.32; Sn 2.24 -0.19 0.20; O 1.41 -1.64 -0.95; Sn -0.65 -1.92 -1.27; O -0.19 2.41 0.63; O 1.87 1.12 -1.41; Sn -0.51 1.46 2.41; O -2.17 0.37 1.95; O -0.54 -2.15 2.14; O 2.54 -1.59 1.63", "formation_energy_eV": {"r²SCAN": 1.74, "HSE06": 1.87, "DD-PBE0": 2.58, "HISS": 2.99, "HSE06, relaxed": 1.99}, "of_which_the_images'_correction_in_r²SCAN_eV": 0.36, "formation_energy_at_the_chosen_site,_before_it_settles_eV": {"r²SCAN": 1.93, "HSE06": 2.13, "DD-PBE0": 2.85, "HISS": 3.37, "HSE06, relaxed": 2.25}}, {"charge": "+1", "starting_structures": "5, of which 5 gave electrons to the conduction band", "no_form": "r²SCAN found none here, and the hybrids weren't tried."}, {"charge": "0", "starting_structures": "75, of which 49 gave electrons to the conduction band, 11 went to another place or bonding and 1 trapped their charge elsewhere in the film", "trapped_electrons": {"of_the_highest_filled_level": "Sn with 5 O has 22% (and gains 0.74 e), Sn with 6 O has 6% (and gains 0.20 e)", "closest_of_those_metals": "Sn–Sn at 3.16 Å, against 3.58 in the perfect film"}, "film's_change": {"furthest_move": "Sn by 1.17 Å", "move_over_0.5_Å": "1 Sn and 1 O", "bonds_broken": "1 Sn–O", "bonds_made": "2 Sn–O"}, "atoms_within_3.5_Å_xyz": "Sn -1.30 0.99 -0.20; Sn -0.11 -1.69 0.97; O 1.23 -1.62 -0.75; O 1.65 1.22 -1.28; O -0.95 -0.10 -2.24; O 0.77 -0.33 2.44; O 0.42 2.27 1.21; Sn 1.14 -0.35 -2.34; O -1.82 -0.20 2.06; O -1.70 -2.31 0.06; Sn 2.15 1.27 1.94; O -1.26 2.42 -1.70; O -3.21 0.11 -0.36; O 3.11 -0.10 0.96", "trapped_electrons'_Kohn–Sham_level_eV": {"r²SCAN": -0.05, "HSE06": -0.39, "DD-PBE0": -1.05, "HISS": -0.69, "HSE06, relaxed": -0.77}, "formation_energy_eV": {"r²SCAN": 3.08, "HSE06": 3.02, "DD-PBE0": 3.1, "HISS": 3.72, "HSE06, relaxed": 2.96}}], "level_(+2/0)_from_the_conduction_edge_eV": {"r²SCAN": 0.67, "HSE06": 0.58, "DD-PBE0": 0.26, "HISS": 0.36, "HSE06, relaxed": 0.48}, "stable_charge_at_the_conduction_edge,_before_any_hop": {"r²SCAN": "+2", "HSE06": "+2", "DD-PBE0": "+2", "HISS": "+2", "HSE06, relaxed": "+2"}, "those_methods_agree_on_it": true, "levels_with_every_charge_at_the_chosen_site_eV": {"(+2/0)": {"r²SCAN": 0.57, "HSE06": 0.45, "DD-PBE0": 0.13, "HISS": 0.18, "HSE06, relaxed": 0.35}}, "notes": ["At charge 0, in r²SCAN, the highest filled level lies over the conduction edge or within 0.3 eV of it, so in a larger cell the band may take its electrons.", "At charge 0, r²SCAN's search found a way under 0.2 eV high on which it gives electrons to the conduction band.", "At charge 0, the first starts gave no form, so further ones moved metals or an O by 1 to 3 Å, and how fast this one arises is unknown.", "At charge 0, a start in which the vacancy went to another site lay 1.2 eV lower in the search."], "note_on_the_runs": "A run of rough relaxations has up to four, with the time of all and the steps of the longest.", "run_times": ["rough r²SCAN relaxations of a search, in our DFT code, 36 runs (155 to 156 atoms): 56 to 1,263 s each on 4 vCPUs (AMD EPYC, Intel Xeon).", "relaxations with a learned potential, and not DFT, 2 runs (155 atoms): 7 s each on one shared H100.", "r²SCAN relaxation and single point, in our DFT code, 4 runs (155 to 156 atoms): 168 to 728 s each on 8 vCPUs (AMD EPYC, Intel Xeon).", "single points in HSE06, DD-PBE0, HISS, with the search for lower states, in our DFT code, 3 runs (155 atoms): 545 to 2,405 s each on 16 vCPUs (AMD EPYC, Intel Xeon).", "HSE06 relaxation and single point, in our DFT code, 4 runs (155 to 156 atoms): 20 to 31 s each on one H100.", "the molecule O₂ in each method, in our DFT code (2 atoms): 82 s on one H200.", "r²SCAN force constants by finite differences, in our DFT code (156 atoms): 225 s on 8 vCPUs (AMD EPYC).", "single points in HSE06, DD-PBE0, HISS, with the search for lower states, in our DFT code (156 atoms): 46 s on one H100.", "single points in r²SCAN, HSE06, DD-PBE0, HISS, with the search for lower states, in our DFT code (156 atoms): 149 s on one H100.", "single points in HSE06, with the search for lower states, in our DFT code (156 atoms): 34 s on one H100."]}